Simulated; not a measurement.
{"formula": "K2NpPu2S6", "space_group": "C2/m", "property": "band gap", "method": {"name": "HSE06, without phonons or spin–orbit coupling", "program": "dft", "known_error": "We have no test on such magnets, and in our tests on four magnetic dioxides of actinides HSE06 missed the measured gap by 0.3 eV on average."}, "notes": ["Whether the gap is direct is judged in the zone of the magnetic cell, which is twice as large as the crystal's primitive cell and folds its bands.", "HSE06 with spin–orbit coupling isn't set up here for magnets.", "Spin–orbit coupling, which is left out, splits a partly filled f shell, and may change this gap markedly.", "The remaining notes are on the crystal's structure and ground state.", "A partly filled 5f shell has several states in r²SCAN, and a calculation can end in one that is up to 0.1 eV per atom above the lowest, with another gap and another ranking of the magnetic orders.", "The ground state's moments on neptunium and plutonium are the spins alone, without the orbital moments that spin–orbit coupling brings. The real moments on neptunium and plutonium, and their order, may be quite different, or they may vanish.", "r²SCAN puts the filled 5f levels of neptunium and plutonium too high and the empty ones too low, so the real gap may be much wider than r²SCAN's.", "The ground state's two gaps alone don't show whether spin–orbit coupling has inverted the bands.", "r²SCAN+rVV10 can choose the wrong magnetic order, or give one to a crystal that really has none."], "structure": {"cell": {"a": 7.058, "b": 12.266, "c": 7.684, "beta": 108}, "sites": [["K", "4g", 0, 0.1691, 0], ["Np", "2c", 0, 0, 0.5], ["Pu", "4h", 0, 0.3346, 0.5], ["S", "4i", 0.256, 0, 0.3], ["S", "8j", 0.2277, 0.1639, 0.6979]], "relaxed_in": "r²SCAN+rVV10", "starting_structure": "a calculated one from the Alexandria database"}, "values": {"band_gap_eV": 1.91, "gap_type": "indirect", "least_direct_gap_eV": 1.99, "band_gap_with_spin_orbit_eV": null}, "ground_state": {"method": "r²SCAN+rVV10", "program": "dft", "energy_above_hull_meV_per_atom": 20, "band_gap_eV": 0.58, "band_gap_with_spin_orbit_eV": 0.4, "magnetic_order": "antiferromagnetic"}, "run_times": {"this_property": ["HSE06 single point with band energies (22 atoms, 12 k-points, bands at 6 k-points, spin-polarised): 42 min on 16 vCPUs (Intel Xeon).", "HSE06 single point with band energies (22 atoms, 12 k-points, bands at 6 k-points, spin-polarised): 15 min on 32 vCPUs (Intel Xeon).", "PBEsol+U single point, 2 runs (22 atoms, 4 k-points, spin-polarised): 45 to 55 s each on 4 vCPUs (Intel Xeon).", "PBEsol+U search for the lowest filling of the orbitals (22 atoms, 4 k-points, spin-polarised, light settings): 12 min on 4 vCPUs (Intel Xeon).", "Together these used 20 vCPU-hours."]}}